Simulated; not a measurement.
{"formula": "LiBeSb", "space_group": "P6_3mc", "property": "Mössbauer parameters", "of": {"nucleus": "121Sb"}, "method": {"name": "r²SCAN", "program": "dft", "known_error": "In our tests its isomer shifts missed 16 measured ones by 0.5 mm/s on average, and its quadrupole couplings missed 83 measured ones of various elements, three of them Sb's, by 10% in the median."}, "notes": ["The parameters are for atoms at rest. Velocities are for the γ ray of 37.13 keV. The coupling is eQVzz, for the ground level's tabulated quadrupole moment Q of −543 mb (Stone, IAEA, INDC(NDS)-0833, 2021).", "The isomer shift is against InSb, from the density at the nucleus by a straight line that is fitted to the measured shifts of 16 sites. In our tests that line put InSb itself at +0.47 mm/s, and not at zero. How well it ranks similar crystals hasn't been tested.", "Spin–orbit coupling is left out, which can move the gradients at and beside Sb. In our tests it moved some heavy elements' by next to nothing, and Bi's in Bi₂Se₃ by over half.", "The remaining notes are on the crystal's structure and ground state.", "A real form can lie above another if it is made at high pressure or temperature. DFT can also misrank two forms, as r²SCAN puts rutile above anatase, and hcp Co above bcc.", "With spin–orbit coupling a gap in r²SCAN is usually too narrow, so it needn't be nearer the real one than the gap without."], "caution": "The crystal's structure or ground state is in some doubt; see the notes after the results.", "structure": {"cell": {"a": 4.162, "c": 6.768}, "sites": [["Li", "2a", 0, 0, 0], ["Be", "2b", "1/3", "2/3", 0.1484], ["Sb", "2b", "1/3", "2/3", 0.7649]], "relaxed_in": "r²SCAN", "starting_structure": "a measured one from the Crystallography Open Database"}, "values": {"sites": {"Sb": {"isomer_shift_mm_per_s": 1.91, "quadrupole_coupling_mm_per_s": -1.16, "Vzz_1e21_V_per_m2": 2.65, "asymmetry": 0, "Vzz_axis": "along c (towards a neighbouring Be)"}}}, "ground_state": {"method": "r²SCAN", "program": "dft", "energy_above_hull_meV_per_atom": 15, "magnetic_order": "none"}, "notes_on_the_results": {"notes": ["By Löwdin's projections, Sb's valence shell holds 1.33 s and 3.70 p electrons, of which the p orbital along the axis of Vzz holds 1.21 electrons, and the two across it 1.24 each on average. These counts move charge from anions to cations, so they compare only between sites with like neighbours, and to about 0.03 electron. In our tests an imbalance of under 0.2 electron followed the gradient poorly. In a few test crystals an s electron was worth about −19 mm/s of shift, and a p electron +1.", "The remaining notes are on the crystal's structure and ground state.", "The crystal lies 15 meV per atom above another structure of this formula, one from the Materials Project in space group F-43m.", "Without spin–orbit coupling, a narrow gap in r²SCAN of a compound of Sb, Te, Hg or Tl can be too wide as well as too narrow."]}, "run_times": {"this_property": ["r²SCAN single point with electric field gradients (6 atoms, 486 k-points): 6 s on 4 vCPUs (AMD EPYC).", "r²SCAN single point (6 atoms, 486 k-points): 7 s on 4 vCPUs (AMD EPYC).", "Together these used 52 vCPU-seconds."]}}